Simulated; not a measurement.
{"material": "amorphous Ge₂₈Te₃₇Se₃₅", "family": "selector and phase-change alloys", "design": {"base": "Se", "second": "Te", "second_percent": 37, "third": "Ge", "third_percent": 28, "fourth": null, "fourth_percent": 0}, "nominal_atomic_percent": {"Ge": 28.0, "Se": 35.0, "Te": 37.0}, "method": "One cell of this glass, which learned potentials quenched from the melt and DFT then relaxed. One cell's values scatter about the glass's. The melts were cooled under a load, which was chosen to bring six trial glasses near their measured densities. So fast a quench leaves more disorder than a real glass has, and the composition may really crystallise or unmix. VASP then calculated the cells in r²SCAN+rVV10 at one k-point, without spin. A cell counts as relaxed if no force is over 0.15 eV/Å. A learned potential proposes how the ions follow a strain or a field, and directions in which it slides are pinned. That can leave one cell's modulus a fifth too high. The moduli are Voigt's averages, an upper bound. Neighbours are counted within 0.4 Å of the sum of their covalent radii but not across four-membered rings, and their means are over the atoms. The mean bond length averages each kind of bond's median. The formation energy is from the elements' crystals and molecules, whose runs had their own cutoff and k-meshes, with no correction. The electrons' responses are plain r²SCAN's. The spectrum is of independent electrons on a finer mesh, with the empty bands raised by HSE06's shift. Tauc's line is fitted where α is 100,000 to 400,000 per cm. The index is at 1550 nm, from that spectrum alone. The index leaves out the defects' absorption, below the Tauc gap or under 0.25 eV in r²SCAN. A nearly gapless cell's index can be a fifth from the others'.", "check_against_measurements": {"summary": "Against measurements on chalcogenide films and glasses, this method's mean error, and its root-mean-square error in a change, were: density 3% low and 4% (32 cases, and 1 with no value); Young's modulus 14% low and 20% (32 cases); index 7% high and 11% (18 cases); dielectric constant κ 4% high and 24% (8 cases, and 2 with no value); Tauc gap 22% low and 29% (27 cases). Over amorphous materials of all sorts, they were 1% high and 2% for 50 bond lengths, and 1% high and 13% for 53 coordination numbers. Between like materials the Tauc gap did no better than predicting no change. There were too few cases to judge dielectric constant κ. No formation energy or thermal conductivity was compared.", "properties": {"density": {"bar": "met", "least_change_taken_as_resolved": "10%"}, "Young's modulus": {"bar": "missed, with an error in a change of 20%, against a bar of 13% and 44% for predicting no change", "least_change_taken_as_resolved": "22%"}, "refractive index": {"bar": "missed, with an error in a change of 11%, against a bar of 3.5% and 22% for predicting no change", "least_change_taken_as_resolved": "13%"}, "mean bond length": {"bar": "missed, with an error in a change of 2.7% among films, against a bar of 2% and 22% for predicting no change", "least_change_taken_as_resolved": "4%"}, "mean coordination number": {"bar": "missed, with an error in a change of 13% (15% among films), against a bar of 10% and 69% for predicting no change", "least_change_taken_as_resolved": "17%"}}, "failed": {"Tauc gap, between like materials": "an error in a change of 29%, against a bar of 9% and 24% for predicting no change"}}, "atoms_in_the_cell": {"Ge": 28, "Se": 35, "Te": 37}, "density_g_per_cm3": 4.907, "youngs_modulus_gpa": 19.241, "mean_coordination": 2.56, "mean_bond_length_angstrom": 2.522, "formation_energy_ev_per_atom": -0.077, "static_dielectric_constant": 15.221, "refractive_index": 3.266, "tauc_gap_ev": 0.947, "bulk_modulus_gpa": 14.949, "shear_modulus_gpa": 7.484, "electronic_dielectric_constant": 9.594, "hse06_gap_between_levels_at_gamma_ev": 1.11, "failures": [], "structure_from_the_learned_potential": {"cubic_cell_side_angstrom": 14.802, "positions_angstrom": {"Ge": [[13.148, 6.893, 5.057], [3.299, 7.534, 7.549], [10.42, 11.76, 8.884], [4.858, 5.695, 13.103], [0.627, 2.457, 1.801], [5.71, 3.741, 1.058], [6.855, 0.768, 5.111], [2.432, 12.766, 11.016], [9.153, 5.166, 4.434], [7.191, 7.624, 2.44], [10.406, 11.228, 1.478], [10.671, 7.551, 2.339], [11.727, 5.848, 8.384], [0.824, 9.524, 5.796], [8.913, 13.189, 3.357], [5.042, 10.854, 13.541], [13.373, 4.425, 13.936], [14.08, 2.519, 8.617], [14.215, 7.679, 12.292], [1.896, 0.882, 8.669], [3.281, 9.502, 1.715], [14.098, 10.758, 12.366], [7.882, 13.715, 8.141], [1.79, 7.572, 4.445], [3.718, 6.214, 10.271], [3.713, 1.443, 3.158], [5.126, 0.182, 9.954], [11.72, 0.195, 10.595]], "Se": [[10.246, 5.365, 1.606], [5.245, 7.345, 8.853], [2.418, 14.272, 2.807], [9.005, 11.986, 6.95], [12.873, 8.097, 2.972], [1.863, 6.09, 8.816], [3.729, 14.59, 11.837], [4.636, 4.251, 11.219], [8.415, 12.547, 1.117], [2.327, 3.353, 3.212], [14.747, 9.316, 10.592], [0.396, 5.722, 4.94], [4.018, 10.381, 3.777], [12.12, 6.993, 11.464], [7.897, 1.113, 7.253], [1.925, 13.271, 8.656], [3.461, 7.458, 12.304], [3.785, 4.87, 0.226], [6.786, 13.279, 4.432], [0.82, 1.969, 6.862], [0.407, 12.895, 12.33], [14.291, 9.183, 14.158], [9.149, 7.783, 4.181], [5.188, 1.396, 1.329], [4.07, 1.838, 8.636], [13.758, 4.713, 9.273], [3.823, 6.791, 5.369], [4.579, 1.417, 5.376], [1.866, 7.608, 2.081], [5.027, 8.9, 0.196], [9.978, 9.042, 0.602], [0.484, 1.53, 10.438], [5.673, 13.03, 8.692], [10.468, 11.444, 3.855], [10.109, 0.364, 3.89]], "Te": [[1.369, 1.891, 14.2], [11.629, 11.616, 12.676], [8.508, 6.231, 10.243], [7.284, 6.407, 13.718], [6.223, 4.845, 3.39], [7.416, 9.755, 10.41], [7.517, 11.183, 12.819], [8.657, 7.393, 7.716], [11.24, 5.927, 13.706], [13.683, 4.47, 1.777], [4.222, 12.769, 0.29], [9.325, 13.652, 10.354], [10.495, 2.194, 12.04], [7.141, 0.387, 13.471], [2.346, 13.437, 5.291], [2.617, 10.033, 7.581], [1.905, 11.341, 0.529], [9.885, 0.158, 13.932], [6.418, 9.522, 4.181], [7.584, 3.654, 14.051], [3.594, 10.444, 11.336], [8.275, 2.359, 3.576], [0.122, 11.865, 4.77], [7.35, 5.311, 6.478], [13.445, 1.868, 13.402], [9.966, 4.037, 9.379], [11.819, 2.425, 2.389], [12.428, 12.501, 0.417], [12.964, 13.9, 6.658], [11.696, 4.864, 5.781], [13.942, 0.628, 2.905], [11.749, 1.34, 8.058], [12.997, 12.136, 8.71], [7.15, 1.513, 10.921], [0.737, 5.541, 12.994], [10.168, 9.508, 10.142], [13.386, 8.705, 6.901]]}}, "structure_relaxed_by_dft": {"cubic_cell_side_angstrom": 14.768, "positions_angstrom": {"Ge": [[13.001, 6.877, 5.072], [3.228, 7.594, 7.531], [10.48, 11.769, 8.811], [4.875, 5.707, 13.095], [0.614, 2.364, 1.898], [5.68, 3.667, 1.052], [6.853, 0.738, 5.082], [2.518, 12.757, 10.923], [8.977, 5.115, 4.513], [6.968, 7.641, 2.578], [10.387, 11.07, 1.465], [10.495, 7.437, 2.37], [11.608, 5.847, 8.496], [0.695, 9.562, 5.722], [8.966, 13.141, 3.331], [5.094, 10.789, 13.469], [13.406, 4.301, 13.859], [14.126, 2.616, 8.715], [14.236, 7.586, 12.245], [1.989, 0.96, 8.69], [3.233, 9.462, 1.667], [14.177, 10.658, 12.269], [7.946, 13.751, 8.078], [1.699, 7.604, 4.433], [3.702, 6.289, 10.276], [3.709, 1.382, 3.115], [5.211, 0.203, 9.913], [11.735, 0.242, 10.608]], "Se": [[10.054, 5.257, 1.635], [5.192, 7.462, 8.832], [2.42, 14.183, 2.71], [9.068, 12.016, 6.883], [12.711, 7.998, 2.946], [1.812, 6.172, 8.851], [3.793, 14.574, 11.784], [4.652, 4.305, 11.167], [8.461, 12.481, 1.09], [2.314, 3.291, 3.278], [0.028, 9.186, 10.507], [0.308, 5.745, 4.967], [3.88, 10.373, 3.758], [12.071, 7.016, 11.529], [7.937, 1.185, 7.179], [2.002, 13.31, 8.59], [3.497, 7.51, 12.329], [3.778, 4.846, 0.232], [6.832, 13.217, 4.418], [0.886, 2.105, 6.929], [0.459, 12.833, 12.164], [14.348, 9.112, 14.095], [8.977, 7.746, 4.212], [5.082, 1.324, 1.203], [4.171, 1.883, 8.597], [13.637, 4.733, 9.473], [3.726, 6.796, 5.365], [4.568, 1.351, 5.333], [1.81, 7.575, 2.063], [5.061, 8.867, 0.239], [9.77, 8.915, 0.626], [0.6, 1.578, 10.496], [5.751, 13.022, 8.623], [10.518, 11.376, 3.829], [10.113, 0.372, 3.835]], "Te": [[1.342, 1.734, 14.28], [11.733, 11.589, 12.609], [8.39, 6.28, 10.268], [7.317, 6.369, 13.714], [6.138, 4.675, 3.422], [7.46, 9.679, 10.292], [7.626, 10.84, 12.871], [8.572, 7.379, 7.719], [11.338, 5.907, 13.795], [13.804, 4.513, 1.726], [4.31, 12.708, 0.274], [9.344, 13.629, 10.313], [10.5, 2.296, 11.974], [7.22, 0.303, 13.449], [2.2, 13.437, 5.181], [2.516, 10.087, 7.482], [1.967, 11.299, 0.355], [9.995, 0.27, 13.916], [6.258, 9.543, 4.282], [7.553, 3.597, 14.0], [3.774, 10.471, 11.126], [8.197, 2.259, 3.456], [14.746, 11.89, 4.67], [7.168, 5.287, 6.555], [13.401, 1.707, 13.44], [9.765, 4.009, 9.279], [11.775, 2.713, 2.414], [12.464, 12.26, 0.425], [12.951, 14.013, 6.656], [11.575, 4.875, 5.887], [13.716, 0.695, 2.959], [11.792, 1.442, 8.089], [13.052, 12.211, 8.688], [7.216, 1.521, 10.945], [0.802, 5.449, 12.947], [10.209, 9.479, 9.996], [13.206, 8.782, 6.825]]}}, "run_times": ["melt and quench on a learned NEP in LAMMPS, and an anneal on PET-MAD-S 1.6, 6 runs (100 atoms): 831 to 1,000 s each on 4 vCPUs (AMD EPYC).", "r²SCAN+rVV10 relaxation in VASP, 6 runs (100 atoms): 878 to 1,799 s each on 16 vCPUs (AMD EPYC, Intel Xeon).", "r²SCAN response to a field in VASP, 2 runs (100 atoms): 3,145 to 5,587 s each on 16 vCPUs (AMD EPYC).", "r²SCAN+rVV10 force constants in VASP, 2 runs (100 atoms): 783 to 799 s each on 16 vCPUs (AMD EPYC, Intel Xeon).", "r²SCAN+rVV10 elastic constants in VASP, 6 runs (100 atoms): 1,223 to 1,953 s each on 16 vCPUs (AMD EPYC).", "HSE06 levels in VASP, 4 runs (100 atoms): 175 to 306 s each on 16 vCPUs (AMD EPYC).", "r²SCAN optical spectrum in VASP, 4 runs (100 atoms): 525 to 1,048 s each on 16 vCPUs (AMD EPYC).", "r²SCAN response to a field in VASP, with no result, 2 runs: 194 to 7,625 s each on 16 vCPUs (AMD EPYC)."]}